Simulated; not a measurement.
{"formula": "Y2NiGa3", "space_group": "P3m1", "property": "plasma frequency and Fermi velocity", "method": {"name": "r²SCAN", "program": "The DFT code and BoltzTraP2 26.3.1", "known_error": "In our tests on 28 metals, its plasma frequencies missed the measured ones by 13% in the median and were mostly too high, most of all in the magnets Fe and FeSn, at 1.7 and 2.6 times the measured."}, "notes": ["BoltzTraP2 interpolated the bands from 214 irreducible k-points. The sums over the Fermi surface are at 300 K, without spin–orbit coupling. The plasma frequency is Drude's, unscreened. All electrons are taken to have one mean free path λ, which isn't calculated. Correlations that make electrons heavier are left out."], "caution": "The crystal's structure or ground state is in some doubt; see the notes after the results.", "structure": {"cell": {"a": 4.231, "c": 7.605}, "sites": [["Y", "1a", 0, 0, 0], ["Y", "1a", 0, 0, 0.4631], ["Ni", "1b", "1/3", "2/3", 0.2023], ["Ga", "1b", "1/3", "2/3", 0.7712], ["Ga", "1c", "2/3", "1/3", 0.2392], ["Ga", "1c", "2/3", "1/3", 0.6928]], "relaxed_in": "r²SCAN", "starting_structure": "a calculated one from the Materials Project"}, "values": {"plasma_frequency_eV": 3.0, "rms_fermi_velocity_1e5_m_per_s": 4.35, "resistivity_times_mean_free_path_1e-16_ohm_m2": 25.1, "lowest_plasma_frequency_eV": 2.65, "highest_plasma_frequency_eV": 3.16, "resistivity_times_mean_free_path_along_best_axis_1e-16_ohm_m2": 21.7, "resistivity_times_mean_free_path_along_worst_axis_1e-16_ohm_m2": 36.7}, "ground_state": {"method": "r²SCAN", "program": "dft", "energy_above_hull_meV_per_atom": 44, "magnetic_order": "none"}, "notes_on_the_results": {"notes": ["The plasma frequency is 3.16 eV in the ab plane and 2.65 along c, with a root mean square of 3.00. On their own k-mesh, these sums have 0.36 states per eV and atom at the Fermi level.", "The resistivity times λ is 21.7 × 10⁻¹⁶ Ω m² in the ab plane and 36.7 along c, with a harmonic mean of 25.1.", "The remaining notes are on the crystal's structure and ground state.", "The crystal lies 44 meV per atom above another structure of this formula, one built by analogy with a form of Lu₂CoGa₃, in space group P6_3/mmc."]}, "run_times": {"this_property": ["r²SCAN single point with band energies, 2 runs (6 atoms, 405 k-points): 21 s (bands at 84 k-points) and 28 s (bands at 214 k-points) on 4 vCPUs (Intel Xeon).", "r²SCAN single point with band energies (6 atoms, 405 k-points, bands at 320 k-points): 15 s on 16 vCPUs (Intel Xeon).", "BoltzTraP2, band interpolation and Boltzmann transport, 2 runs (6 atoms, 5 bands): 4 s (84 irreducible k-points) and 4 s (214 irreducible k-points) on 4 vCPUs (Intel Xeon).", "Together these used 7.8 vCPU-minutes."]}}